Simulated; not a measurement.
{"formula": "MgCrF5", "space_group": "P2_12_12_1", "property": "relaxed structure and formation energy", "method": {"name": "r²SCAN+U (U = 1 eV on Cr)", "program": "dft", "known_error": "On oxides and halides with a U in our tests, it missed measured formation enthalpies by 0.03 eV per atom and volumes by 1% on average. Its competing phases and elements may have used any of our builds. Put on one zero, their energies agreed within 0.13 meV per atom in nine of ten, but about one magnetic run in fifty ended in another state."}, "notes": ["A learned potential took the relaxation's first steps, and DFT finished it. No distortion of lower symmetry was looked for, except any that an order of spins or orbitals brings, so the crystal may be unstable against one.", "The hull is built from a list of measured and predicted phases of these elements, in the same method. Most of those were relaxed by a learned potential and then loosely by DFT, which in a few left the potential's cell as it was.", "The energies of the metals with a U, and of O₂, F₂ and Cl₂, each have a shift that is fitted to measured formation enthalpies.", "In our tests on fluorides of Cr and Co, the method favoured the metal's higher valence by about 0.2 eV per metal atom, which bears on the energy above the hull.", "A label such as F1 counts that element's sites, in the structure's order.", "The formation energy is relative to hcp Mg, Cr's fitted energy and F₂'s fitted energy.", "In our tests on five chlorides and bromides, the gap in r²SCAN with a U was up to 1.5 eV too narrow. We have tested no fluoride, whose gap may be several eV too narrow.", "r²SCAN+U can choose the wrong magnetic order, or give one to a crystal that really has none."], "caution": "Some of these results are doubtful; see the notes after them.", "values": {"formation_energy_eV_per_atom": -3.346, "energy_above_hull_meV_per_atom": 43, "band_gap_eV": 3.6, "gap_is_direct": true, "least_direct_gap_eV": 3.6, "density_g_per_cm3": 3.58, "volume_Å3_per_atom": 11.36, "magnetic_order": "ferromagnetic", "kind_of_order_is_decided_in_this_method": false, "net_moment_μB_per_formula_unit": 3.0, "dimensions_of_bonding": 3, "is_polar": false, "nearest_neighbours_Å": {"Cr–F": 1.85, "Mg–F": 1.91}, "neighbours": {"Mg": "6 F at 1.91 to 2.14 Å [MgF₆ octahedron, uneven bonds, angles 77 to 98°]", "Cr": "6 F at 1.85 to 2.01 Å [CrF₆ octahedron, angles 82 to 94°]", "F1, F3 and F5": "1 Cr at 1.85 to 1.86 Å and 1 Mg at 1.91 to 1.95 Å", "F2": "2 Cr at 2.01 Å and 1 Mg at 2.07 Å", "F4": "1 Cr at 1.96 Å and 2 Mg at 2.04 and 2.14 Å"}, "shortest_distances_of_other_pairs_Å": {"Mg–Cr": 3.14, "Cr–Cr": 3.63, "Mg–Mg": 3.78}, "lowest_mixture_of_other_formulas": [{"formula": "CrF3", "space_group": "R-3c", "share_of_atoms": 0.571, "formation_energy_eV_per_atom": -3.044, "structure_is_from": "the Materials Project"}, {"formula": "MgF2", "space_group": "P4_2/mnm", "share_of_atoms": 0.429, "formation_energy_eV_per_atom": -3.849, "structure_is_from": "the Materials Project"}], "energy_above_that_mixture_meV_per_atom": 43}, "structure": {"cell": {"a": 4.754, "b": 5.442, "c": 12.291}, "sites": [["Mg", "4a", 0.2451, 0.1604, 0.1128], ["Cr", "4a", 0.2414, 0.8487, 0.8974], ["F", "4a", 0.071, 0.5511, 0.8631], ["F", "4a", 0.0717, 0.8438, 0.0471], ["F", "4a", 0.0716, 0.5326, 0.6405], ["F", "4a", 0.0868, 0.8482, 0.4516], ["F", "4a", 0.1008, 0.1216, 0.2592]], "relaxed_in": "r²SCAN+U (U = 1 eV on Cr)", "before_relaxation": {"source": "a guess, made by putting other elements into another crystal's structure, and relaxing or resizing it with learned potentials", "space_group": "P2_12_12_1", "cell": {"a": 4.712, "b": 5.456, "c": 12.61}, "sites": [["Mg", "4a", 0.2235, 0.1545, 0.1169], ["Cr", "4a", 0.2338, 0.8535, 0.8993], ["F", "4a", 0.0584, 0.5575, 0.8666], ["F", "4a", 0.0627, 0.8493, 0.0468], ["F", "4a", 0.0793, 0.5394, 0.6398], ["F", "4a", 0.0894, 0.8491, 0.4505], ["F", "4a", 0.1006, 0.1301, 0.2645]]}}, "notes_on_the_results": {"notes": ["The lowest orders that were compared lie within 1 meV per magnetic atom of each other, so in this method the crystal would order only below about 10 K, if at all, unless other pairs of spins couple more strongly.", "Through its 6 F, Mg shares an edge with 1 Cr, and corners with 2 Mg (Mg–F–Mg 130°) and 5 Cr. Through its 6 F, Cr shares an edge with 1 Mg, and corners with 5 Mg and 2 Cr (Cr–F–Cr 129°).", "Another structure of this formula, one from the Materials Project in space group C2/c, lies 7 meV per atom above the crystal.", "The magnetic order is undecided, since the lowest states are too close to rank with confidence.", "The gap depends on the order: in r²SCAN+U and on the same k-points, another state, with opposed spins and no net moment, has a gap that is 0.09 eV wider.", "Occupations of the d shells' natural orbitals, out of 1 for each spin, with U = 1 eV on Cr: Cr, majority 0.98, 0.97 × 2, 0.24, 0.23 and minority 0.20, 0.19, 0.09 × 2, 0.08.", "The band gap is direct, at Γ. Both edges of the gap belong to the majority spin. The valence bands are as high at a point near k = (0.3, 0.42, 0.06), to within 0.01 eV. Here k is in the reciprocal axes of the conventional cell."]}, "run_times": {"relaxation_and_ground_state": ["The learned potential PET-OMat, first guess at the structure, which DFT may not use (28 atoms): 11 s on 4 vCPUs (Intel Xeon).", "r²SCAN+U single point, 9 runs (28 atoms): from 25 s (24 k-points, light settings) to 64 s (24 k-points, spin-polarised, light settings) on 4 vCPUs (Intel Xeon), summing to 6.5 min.", "r²SCAN+U single point, 13 runs (spin-polarised): from 7 s (28 atoms, 24 k-points, light settings) to 69 s (28 atoms, 120 k-points) on 16 vCPUs, summing to 4.4 min.", "r²SCAN+U relaxation (28 atoms, 32 k-points, spin-polarised, 6 steps): 22 s on 16 vCPUs (AMD EPYC).", "r²SCAN+U single point with band energies, 2 runs (28 atoms, 120 k-points, spin-polarised): 29 s (bands at 34 k-points) and 61 s (bands at 74 k-points) on 16 vCPUs.", "Together these used 2.1 vCPU-hours."]}}